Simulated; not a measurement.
{"formula": "C4H14N12O2", "space_group": "P2_1/c", "property": "spin–orbit splittings at the band edges", "method": {"name": "r²SCAN with spin–orbit coupling", "program": "dft", "known_error": "In our tests on 11 semiconductors with no atom heavier than tellurium, r²SCAN's split-off energies were typically 5% under the measured ones (in Carrier and Wei, arXiv:cond-mat/0403409), while its gaps are usually too narrow, and its spin splittings have had only one test against measurement (Sakano et al., arXiv:1205.3005)."}, "notes": ["The bands, and so the gap, were made self-consistent with spin–orbit coupling, with no atom moved.", "The crystal has an inversion, which with time reversal keeps every level twofold, so no band's spins are split.", "Coordinates of k are in the reciprocal axes of the conventional cell.", "The remaining notes are on the crystal's structure and ground state.", "In a crystal of molecules, the gap in r²SCAN+rVV10 was typically 35 to 45% narrower than by G₀W₀ in our tests."], "values": {"r²SCAN_gap_without_the_coupling_eV": 2.96, "r²SCAN_gap_with_the_coupling_eV": 2.96, "valence_top_at": "zone-boundary point k = (0.5, 0, −0.5)", "conduction_bottom_at": "Γ", "valence_spin_splitting_meV": 0, "valence_spin_splitting_coefficient_α_eV_Å": 0, "conduction_spin_splitting_meV": 0, "conduction_spin_splitting_coefficient_α_eV_Å": 0}, "structure": {"cell": {"a": 5.077, "b": 8.228, "c": 12.266, "beta": 99.88}, "sites": [["C", "4e", 0.0285, 0.1871, 0.4199], ["C", "4e", 0.3826, 0.0357, 0.4679], ["H", "4e", 0.1532, 0.5837, 0.3119], ["H", "4e", 0.1823, 0.6517, 0.4991], ["H", "4e", 0.2223, 0.1409, 0.6665], ["H", "4e", 0.3081, 0.6342, 0.7289], ["H", "4e", 0.3939, 0.0272, 0.8667], ["H", "4e", 0.4224, 0.2138, 0.1267], ["H", "4e", 0.4525, 0.7041, 0.1847], ["O", "4e", 0.2947, 0.5734, 0.377], ["N", "4e", 0.0574, 0.097, 0.3327], ["N", "4e", 0.1611, 0.7026, 0.5735], ["N", "4e", 0.2261, 0.1522, 0.5069], ["N", "4e", 0.2414, 0.2276, 0.6093], ["N", "4e", 0.2831, 0.0021, 0.3642], ["N", "4e", 0.3746, 0.6842, 0.662]], "relaxed_in": "r²SCAN+rVV10", "starting_structure": "a measured one from the Crystallography Open Database"}, "ground_state": {"method": "r²SCAN+rVV10", "program": "dft", "energy_above_hull_meV_per_atom": 245, "magnetic_order": "none"}, "notes_on_the_results": {"notes": ["Without the coupling, neither edge is a threefold level that lies clear of the other bands, so no split-off energy is given.", "The remaining notes are on the crystal's structure and ground state.", "Its volume ends 6% smaller than in the measured structure from which it began. The calculation leaves out thermal and zero-point expansion."]}, "run_times": {"this_property": ["r²SCAN single point, 2 runs (64 atoms): 7 s (24 k-points) and 13 s (72 k-points) on 16 vCPUs (AMD EPYC).", "r²SCAN single point with band energies, 3 runs (64 atoms, 24 k-points): from 12 s (bands at 28 k-points) to 24 s (bands at 87 k-points) on 16 vCPUs (AMD EPYC), summing to 49 s.", "r²SCAN+SOC single point with band energies (64 atoms, 24 k-points, with a search for the band edges over many further k-points): 22 s on 16 vCPUs (AMD EPYC).", "Together these used 24 vCPU-minutes."]}}